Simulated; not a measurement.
{"film": "Mo", "face": "Mo(110)", "precursor": "Mo(acac)3", "co_reactants": ["O2", "H2"], "abbreviations": {"Hacac": "acetylacetone (enol), C5H8O2", "acac": "acetylacetonate, C5H7O2"}, "about": "A calculated cycle of thermal atomic layer deposition (ALD), in growth on one face of the film itself, so it says nothing of nucleation on another material. Its values are calculated, and use a measurement only where they say so. The precursor and the process may never have been tried, and volatility wasn't calculated. * marks an adsorbed species, (g) a gas and (s) a solid. Formulas show which atoms are joined, and no multiple bonds.", "caveat": "In rev-vdW-DF2's tests of this slab with Cl, CO and an adatom, a finer k-mesh than the energies' moved an energy of adsorption by up to 0.03 eV (1.5%), a wider cell (where the site was the same) by 0.02 eV (0.8%), and more held layers by 0.02 eV (0.9%), where the percentages are of those energies' mean size.", "series": ["Thermal ALD on Mo(110) with O2 and then H2, in which the metal's precursor changes", "Thermal ALD on Mo(110) from Mo(acac)3, in which the co-reactant changes", "Thermal ALD from Mo(acac)3 and O2 and then H2, in which the film or its face changes"], "conditions": "Mo(acac)3 at 10 Pa for 2 s, then O2 at 100 Pa for 10 s, then H2 at 100 Pa for 10 s, each followed by 5 s in vacuum.", "method": {"slab": "The slab was cut from the crystal at rev-vdW-DF2's lattice (a = 3.149 Å), and is 6.7 Å thick, with its lowest 50% of atoms held.", "dft": "Plane-wave PAW DFT in our DFT code. Each adsorbed fragment and each step was calculated alone on a slab about 11 to 14 Å wide. Learned potentials proposed poses and paths, and rev-vdW-DF2 gave the structures and the adsorbates' harmonic vibrations. r²SCAN+rVV10, optB88-vdW and RPBE are single points on those. optB88-vdW is close kin to rev-vdW-DF2, so their agreement shows little. RPBE has no dispersion, and can leave a molecule unbound on those structures, which acts as a false barrier to its landing, so its kinetics means little for bulky precursors.", "network": "The steps were listed by rule: the loss of each ligand, the scissions of small fragments, chosen transfers of H and of ligands, and the ways to volatile products. A step outside that list may be faster. A metal complex or silane that any of our cycles doses is taken only in the pose in which it lands, even where a step makes it on the face. Some have a form that is lower by 0.2 to about 2 eV, so such a step can be far too slow. A larger ligand breaks down only by the one or two routes that a rough search with the learned potential PET-MAD found easiest, and takes H in one order. That choice matters: for one Ru precursor, adding other cycles' carbon fragments cut the growth 7 to 600 times, and the precursor's own deposition thousands of times.", "rates": "Harmonic transition-state theory, on the adsorbates' own modes less a saddle's lowest, with those under 50 cm⁻¹ raised to that, and ideal gases with their full entropy. There's no tunnelling, and equivalent paths count once. Diffusion and a molecule's landing in its adsorbed state are assumed to have no barrier. An atom joins or leaves a solid, with no barrier, as a bare adatom. On a flat face a lone one usually lies well above the solid, so the last ligand may leave more easily at a real step or island. A metal atom can also do so with one of the face's O, as at a kink, and in a further run with one halogen. Either can give etching, which may or may not be real. Where DFT's layers of a compound film's own elements, or of Al or Zn, gather into islands, atoms also pass straight between those and the solids, which can speed etching as well as growth, though a step's values are a lone adatom's. Other atoms first have to leave theirs.", "simulation": "Our own mean-field rate equations, with 15 sites a nm² and nothing fitted to measurements, ran from the clean face for up to 100 cycles. Residues can go on building up for thousands, so even a growth that isn't marked as still changing may later fall, or stop. By-products never return, one with a metal, Si or B but no C or H leaves no faster than its vapour pressure in that functional allows (where it isn't also a reactant, and the calculated solids and 100 Pa of O2 can make it up; RPBE's is often many powers of ten above the others', and can give false etching), and the face keeps its structure. In a cycle, residues stay on top and block the face, and a solid that their chemical potentials favour is only noted. The precursor was also run by itself, on the steps that all its cycles on this face share, and once more with its metal's carbides, nitrides, oxides and phosphides free to grow and one atomic layer of the film within reach. Any carbon of its own can also become graphite, with no barrier, in a third such run, and in no other. In those three its own O, and its N except on a nitride, are crowded as its other fragments are. No other solid has a surface of its own, so the model can miss the growth of an oxide that ends a real window. The cycles ended sooner only where they repeated exactly, or were very slow to integrate. Any others are marked as still changing if their deposit varied by over 5% plus 0.005 atoms a nm² in the last 30, unless they swing. A swing's mean can depend on the time steps. Bare foreign adatoms that are under 1e-20 a site name no solid, unless the face also holds islands of them, or bare carbon chains.", "crowding": "A fragment's binding weakens as in DFT's layers of it, or of one with the same two or more atoms other than H, and steeply beyond the densest, which a small cell can make too sharp for a large ligand. Any other, and NH3, is raised by the layer's spreading pressure times its van der Waals footprint, and if it's volatile by at most its binding. Any attraction in DFT's layers is left out, unless single atoms gather into islands. A gas with a calculated vapour pressure counts as volatile above 1e-4 Pa, a sharp switch that can itself start or stop the growth. Only this cycle's own layers lend their curves, so another cycle on this face may crowd the same fragment differently. A molecule that may lie on top of the layer takes almost no room, so one that evaporates slowly can pile up past a layer. A metal complex's saddle is raised as its reactants are, and any other by the mean of its two sides. There are no hydrogen bonds between unlike species, so NH3 and H2O are hindered too much. In 5678 of our rev-vdW-DF2 calculations of a fragment or a saddle in a layer of another, made after this rule was chosen, the mean rise was 0.52 eV, and 0.80 eV by this rule, whose mean error was 0.50 eV (77% of the rises' mean size). 40% of those layers were of O, CO, Cl or F, and 75% on pure metals. A full layer can jam, since a step's products need their whole size in it, which can give a false lack of growth. Growth can be very sensitive to those sizes: making one residue 7% smaller cut one cycle's a hundredfold, and giving fragments that differ only in H their own sizes, in place of one, moved some onsets by over 200 K, in several functionals alike. The model also assumes that H crowds only H, that bare metal atoms crowd only each other, that a co-reactant's own O, N, halogen, Si, B, Al or Zn species crowd only each other (but for O beside a halide or oxide precursor), and that all the rest crowd each other. In DFT's layers those groups do crowd each other. The assumption stands in for a real layer's defects and for reactions on top of it, so the groups' amounts can add up to more than a real face holds. One further run has a single group. Where a layer was calculated in two cells, and its lone fragment binds more strongly in the wider one than in the narrower, that gain is left out, as is any smaller repulsion."}, "checks_against_measurements": ["This model missed our pass mark against published processes (70% of each outcome right, and temperatures within 50 K, better than guessing their median and 75% in order). So did an earlier version, whose cases guided its changes. It ran at its own doses, on flat faces, and is fitted to no case, but wasn't built blind to any. Growth counted, self-limited or not, at any temperature that the paper tried, unless one foreign solid stayed favoured. The figures are rev-vdW-DF2's. Its new cases are too few for a pass. Of 6 processes that grew the metal, it grew it in 3, but all of those are just old cases with one more dose. In 6 that grew an oxide or a nitride, it grew no metal, but nothing else either. For 7 precursors, its temperatures of decomposition were a mean 219 K from the published ones (42% of the absolute temperature; +162 K with its sign), or 120 K (23%; +40 K) if their carbon can become graphite, against 85 K for guessing their median. Many of the published ones are only upper bounds, and one is disputed. On the old cases, which are no test of the changes, it grew the metal in 19 of the 24 that did (RPBE in 4, and rev-vdW-DF2 in 2 if every adsorbate crowds every other), and wrongly in 3 of the 11 that didn't. It was off by 78 K (16%; +58 K) in 18 lowest reported temperatures of growth, against 47 K for guessing, and by 267 K (50%; +255 K) in 8 of decomposition, or 126 K (24%; +37 K) with graphite, against 86 K. Temperatures outside 50 to 650 °C count as those ends, and without graphite 9 of the 15 precursors didn't decompose below 650 °C. Most of the processes that grew the metal burn the ligands of Ru, Rh or Ir, and none confirms the model's growth from a chloride, or of a silicide or an aluminide.", "Against the tabulated enthalpies of 26 whole reactions of 12 precursors (halides, carbonyls and RuO₄), for each molecule of precursor, the mean absolute error was 1.57 eV (47% of the mean size) in rev-vdW-DF2, 1.59 (47%) in r²SCAN+rVV10, 1.94 (57%) in optB88-vdW and 1.76 (52%) in RPBE. Every one was too far uphill in every method, so the methods' spread doesn't show this error. VASP repeated three of them in all but RPBE, and was a further 0.05 to 0.36 eV uphill (2% to 13% of the error). In rev-vdW-DF2, 93 differences between them of over 0.3 eV (5.1 on average) were 15% off, and 95% had the right sign. So rev-vdW-DF2 missed our pass mark (0.5 eV and 15%). For 3 that burn two precursors' ligands, the mean absolute error was 5.53 eV (8.9% of the mean size) in rev-vdW-DF2, 4.46 (7.1%) in r²SCAN+rVV10, 5.67 (9.1%) in optB88-vdW and 4.88 (7.8%) in RPBE. So rev-vdW-DF2 missed our pass mark (the same).", "Against 15 barriers of small molecules on Ru, Rh, Ir and NiAl, derived from measurements (three are those of functionals that match molecular beams, one of them RPBE), the mean absolute error was 0.41 eV (46% of the mean size) in rev-vdW-DF2, 0.50 (55%) in r²SCAN+rVV10, 0.35 (39%) in optB88-vdW and 0.16 (18%) in RPBE. On average rev-vdW-DF2 put the 7 from the gas 0.56 eV (77%) too low, the 5 splittings on the surface 0.29 eV (31%) too low and the 3 recombinations 0.28 eV (22%) too high. In rev-vdW-DF2, 29 differences between them of over 0.2 eV (0.87 on average) were 58% off, and 86% had the right sign. So rev-vdW-DF2 missed our pass mark (0.2 eV and 25%, with differences under 50% off and 85% right in sign). RPBE met it. Trends between faces are barely tested. No measured case had a halogen, a precursor or a large ligand, or was on Mo or a silicide.", "Against 9 binding energies of H, O and small molecules on Ru, Rh and Ir, derived from measurements, the mean absolute error was 0.33 eV (29% of the mean size) in rev-vdW-DF2, 0.49 (43%) in r²SCAN+rVV10, 0.33 (29%) in optB88-vdW and 0.29 (25%) in RPBE. In rev-vdW-DF2, all of them were too strong. RPBE's error is mostly that of NH₃ and two alkanes, which it binds too weakly or not at all. In rev-vdW-DF2, 7 differences between them of over 0.2 eV (0.61 on average) were 25% off, and 100% had the right sign. So rev-vdW-DF2 missed our pass mark (0.2 eV and 25%, with differences under 50% off and 85% right in sign). Trends between faces are barely tested. No measured case had a halogen, a precursor or a large ligand, or was on Mo or a compound."], "this_network": {"fragments": 92, "steps": {"with a saddle": 162, "with no saddle on their lowest proposed path": 1, "with an estimated top": 8}, "layers": 11}, "how_steps_are_given": "Each functional's list is the reaction energy and the barrier (electronic, in eV), and log10 of the rate constant per second at 200, 300 and 400 °C. All are for the bare face, and count from reactants that lie apart, so crowding changes them. A rate is the constant times each reactant's coverage, and a landing's is for one site at its dose's pressure. The bonds and the prefactor are rev-vdW-DF2's, and the prefactor goes with the electronic barrier at 300 °C. The lists of fastest steps rank only scissions, chosen transfers and desorption, and not additions or most other reverse steps, which may be faster.", "cycle": {"simulation": "rev-vdW-DF2's at 375 °C", "outcome": "self-limited growth, with solid MoO2 favoured", "its last cycle's balance for each Mo atom, to two figures, without traces but with side reactions, which an endless supply of gas can make huge": "Mo(acac)3(g) + 9.7 O2(g) → Mo(s) + 9.2 CO2(g) + 5.8 CO(g) + 9.3 H2(g) + 1.2 H2O(g)", "route": "One closed route along that cycle's net flows, for one unit of Mo. Others run beside it, so its net reaction needn't be the balance. On balance this route takes up no H2.", "net": {"reaction": "Mo(acac)3(g) + 9 O2(g) → Mo(s) + 9 CO2(g) + 6 CO(g) + 21/2 H2(g)", "electronic energy, and free energy at 200, 300 and 400 °C with each gas at 1 bar, in eV": {"rev-vdW-DF2": [-24.85, -36.81, -38.85, -40.9], "r²SCAN+rVV10": [-22.52, -34.48, -36.52, -38.57], "optB88-vdW": [-25.14, -37.11, -39.14, -41.19], "RPBE": [-26.33, -38.3, -40.33, -42.38]}, "agreement": "The functionals agree on the sign at 300 °C, where they differ by up to 3.81 eV, or 10% of its mean size.", "by_other_methods": {"about": "Enthalpy at 298 K, partly from measurement. The gases and the solid's free atoms are in each method, in Gaussians, with rev-vdW-DF2's vibrations. The atoms condense by their elements' measured enthalpies of sublimation (CRC Handbook, 2000), and a compound forms from its elements in rev-vdW-DF2. It has no spin–orbit coupling, whose lowering of a heavy atom would put deposition further downhill. No rate or simulation uses it. Against the tabulated enthalpies of 12 reductions of gaseous halides and oxides by H₂, the mean absolute error was 0.46 eV (20% of the mean size) in ωB97M-V, 0.55 (23%) in ωB97M(2) and 0.35 (15%) in CCSD(T). So ωB97M-V missed our pass mark (0.5 eV and 15%). On the 26 reactions by which the slabs' methods were checked, the mean absolute error was 0.72 eV (21% of the mean size) in ωB97M-V, 0.85 (25%) in ωB97M(2) and 0.32 (9.4%) in CCSD(T). On the 3 that burn ligands, the mean absolute error was 1.68 eV (2.7% of the mean size) in ωB97M-V, 1.68 (2.7%) in ωB97M(2) and 0.32 (2.1%) in CCSD(T) (on the 1 that gave a value). No scored case had Rh or Ir.", "enthalpy_at_25_°C_eV": {"ωB97M-V": -29.85, "ωB97M(2)": -30.33}}}, "doses": [{"dose": "Mo(acac)3", "sum": "Mo(acac)3(g) → Mo(s) + 6 CO(g) + 21/2 H2(g) + 9/2 C2*", "steps": [{"step": "Mo(acac)3(g) → Mo(acac)3*", "rev-vdW-DF2": [-6.83, 0.0, 3.6, 3.6, 3.5], "r²SCAN+rVV10": [-7.29, 0.0, 3.6, 3.6, 3.5], "optB88-vdW": [-6.5, 0.0, 3.6, 3.6, 3.5], "RPBE": [-1.99, 0.0, 3.6, 3.6, 3.5]}, {"step": "Mo(acac)3* → Mo(CH3C(O)CC(CH3)O)(acac)2* + H*", "rev-vdW-DF2": [-0.32, 0.64, 7.8, 8.9, 9.7], "r²SCAN+rVV10": [-0.18, 0.88, 5.3, 6.8, 7.9], "optB88-vdW": [-0.25, 0.65, 7.8, 8.9, 9.6], "RPBE": [0.04, 0.63, 8.0, 9.0, 9.7], "bonds_at_the_saddle": "C–H 1.50 Å", "log10_prefactor": 14.5}, {"step": "Mo(CH3C(O)CC(CH3)O)(acac)2* → Mo(acac)2* + CH3C(O)CC(CH3)O*", "rev-vdW-DF2": [-1.32, 6.5, 7.7, 8.6], "r²SCAN+rVV10": [-1.39, 0.68, 6.3, 7.6, 8.4], "optB88-vdW": [-1.18, 6.6, 7.8, 8.6], "RPBE": [-1.12, 0.83, 4.7, 6.2, 7.3], "bonds_at_the_saddle": "Mo–O 2.87 Å", "log10_prefactor": 13.5}, {"step": "Mo(acac)2* → Mo(CH3C(O)CC(CH3)O)(acac)* + H*", "rev-vdW-DF2": [-0.6, 1.2, 1.7, 3.7, 5.2], "r²SCAN+rVV10": [-0.6, 1.31, 0.5, 2.8, 4.4], "optB88-vdW": [-0.62, 1.22, 1.4, 3.5, 5.0], "RPBE": [-0.77, 1.02, 3.5, 5.3, 6.5], "bonds_at_the_saddle": "C–H 1.55 Å", "log10_prefactor": 14.3}, {"step": "Mo(CH3C(O)CC(CH3)O)(acac)* → Mo(acac)* + CH3C(O)CC(CH3)O*", "note": "Its top is the highest of several saddles.", "rev-vdW-DF2": [0.39, 1.7, -4.2, -1.1, 1.1], "r²SCAN+rVV10": [0.46, 1.79, -5.2, -1.9, 0.4], "optB88-vdW": [0.27, 1.67, -3.9, -0.9, 1.3], "RPBE": [-0.14, 1.63, -3.4, -0.5, 1.6], "bonds_at_the_saddle": "Mo–O 2.73 Å", "log10_prefactor": 13.8}, {"step": "Mo(acac)* → Mo(CH3C(O)CC(CH3)O)* + H*", "rev-vdW-DF2": [-0.36, 0.57, 8.2, 9.1, 9.8], "r²SCAN+rVV10": [-0.4, 0.6, 8.0, 8.9, 9.6], "optB88-vdW": [-0.37, 0.59, 8.0, 8.9, 9.6], "RPBE": [-0.41, 0.54, 8.5, 9.4, 10.0], "bonds_at_the_saddle": "C–H 1.59 Å", "log10_prefactor": 14.2}, {"step": "Mo(CH3C(O)CC(CH3)O)* → Mo* + CH3C(O)CC(CH3)O*", "rev-vdW-DF2": [-0.32, 0.53, 7.0, 8.0, 8.6], "r²SCAN+rVV10": [-0.32, 0.54, 6.9, 7.9, 8.6], "optB88-vdW": [-0.3, 0.52, 7.1, 8.1, 8.7], "RPBE": [-0.23, 0.62, 6.1, 7.2, 8.0], "bonds_at_the_saddle": "Mo–O 2.61 Å", "log10_prefactor": 12.6}, {"step": "CH3C(O)CC(CH3)O* → CH3C(O)CC(CH2)O* + H*", "times": "3", "rev-vdW-DF2": [-0.19, 0.65, 6.6, 7.6, 8.3], "r²SCAN+rVV10": [-0.31, 0.61, 7.1, 8.0, 8.6], "optB88-vdW": [-0.15, 0.73, 5.9, 7.0, 7.8], "RPBE": [0.01, 0.84, 4.6, 6.0, 6.9], "bonds_at_the_saddle": "C–H 1.45 Å", "log10_prefactor": 13.4}, {"step": "CH3C(O)CC(CH2)O* → CH3C(O)CC(CH)O* + H*", "times": "3", "rev-vdW-DF2": [-0.21, 0.84, 5.2, 6.5, 7.4], "r²SCAN+rVV10": [-0.36, 0.84, 5.3, 6.5, 7.4], "optB88-vdW": [-0.07, 0.99, 3.6, 5.2, 6.3], "RPBE": [0.0, 0.99, 3.6, 5.2, 6.3], "bonds_at_the_saddle": "C–H 1.62 Å", "log10_prefactor": 13.9}, {"step": "CH3C(O)CC(CH)O* → CH2C(O)CC(CH)O* + H*", "times": "3", "rev-vdW-DF2": [0.01, 0.87, 5.1, 6.4, 7.4], "r²SCAN+rVV10": [-0.07, 0.91, 4.7, 6.1, 7.1], "optB88-vdW": [0.07, 0.96, 4.2, 5.7, 6.7], "RPBE": [0.18, 1.0, 3.7, 5.3, 6.4], "bonds_at_the_saddle": "C–H 1.51 Å", "log10_prefactor": 14.1}, {"step": "CH2C(O)CC(CH)O* → CH2C(O)CC(C)O* + H*", "times": "3", "rev-vdW-DF2": [-0.36, 5.1, 6.4, 7.3], "r²SCAN+rVV10": [-0.43, 0.86, 4.4, 5.8, 6.9], "optB88-vdW": [-0.36, 0.82, 4.8, 6.2, 7.1], "RPBE": [-0.34, 0.81, 4.9, 6.3, 7.2], "bonds_at_the_saddle": "C–H 1.52 Å", "log10_prefactor": 13.4}, {"step": "CH2C(O)CC(C)O* → CH2C(C)O* + CCO*", "times": "3", "rev-vdW-DF2": [-0.4, 0.64, 7.0, 8.2, 9.1], "r²SCAN+rVV10": [-0.35, 0.83, 5.0, 6.5, 7.6], "optB88-vdW": [-0.44, 0.59, 7.6, 8.7, 9.5], "RPBE": [-0.71, 0.3, 10.7, 11.2, 11.7], "bonds_at_the_saddle": "C–C 1.93 Å", "log10_prefactor": 13.8}, {"step": "CH2C(C)O* → CHC(C)O* + H*", "times": "3", "rev-vdW-DF2": [0.09, 1.0, 4.0, 5.5, 6.7], "r²SCAN+rVV10": [0.02, 1.05, 3.5, 5.2, 6.3], "optB88-vdW": [0.2, 1.1, 2.9, 4.6, 5.9], "RPBE": [0.22, 1.14, 2.5, 4.4, 5.6], "bonds_at_the_saddle": "C–H 1.67 Å", "log10_prefactor": 14.4}, {"step": "CHC(C)O* → CCO* + CH*", "times": "3", "rev-vdW-DF2": [-0.78, 0.52, 7.9, 8.9, 9.5], "r²SCAN+rVV10": [-0.86, 0.51, 8.0, 8.9, 9.6], "optB88-vdW": [-0.8, 0.52, 7.9, 8.8, 9.5], "RPBE": [-0.98, 0.49, 8.2, 9.1, 9.7], "bonds_at_the_saddle": "C–C 1.98 Å", "log10_prefactor": 13.4}, {"step": "CCO* → CO* + C*", "times": "6", "rev-vdW-DF2": [-0.3, 0.84, 4.9, 6.4, 7.5], "r²SCAN+rVV10": [-0.37, 0.89, 4.4, 6.1, 7.2], "optB88-vdW": [-0.3, 5.4, 6.9, 7.9], "RPBE": [-0.23, 0.64, 7.0, 8.2, 9.1], "bonds_at_the_saddle": "C–C 1.78 Å", "log10_prefactor": 13.9}, {"step": "CO* → CO(g)", "times": "6", "rev-vdW-DF2": [1.97, 1.97, -4.7, -1.1, 1.4], "r²SCAN+rVV10": [2.17, 2.17, -6.7, -2.8, -0.1], "optB88-vdW": [1.91, 1.91, -4.0, -0.5, 1.8], "RPBE": [1.45, 1.45, 0.9, 3.5, 5.3], "log10_prefactor": 16.2}, {"step": "CH* → C* + H*", "times": "3", "rev-vdW-DF2": [-0.01, 1.11, 2.3, 4.2, 5.5], "r²SCAN+rVV10": [-0.03, 1.18, 1.5, 3.5, 4.9], "optB88-vdW": [0.04, 1.17, 1.6, 3.6, 5.0], "RPBE": [0.16, 1.24, 0.9, 3.0, 4.5], "bonds_at_the_saddle": "C–H 1.53 Å", "log10_prefactor": 13.9}, {"step": "2 C* → C2*", "times": "9/2", "rev-vdW-DF2": [-0.13, 1.65, -4.3, -1.3, 0.9], "r²SCAN+rVV10": [-0.1, 1.72, -5.0, -1.9, 0.4], "optB88-vdW": [-0.21, 1.57, -3.5, -0.6, 1.4], "RPBE": [-0.35, 1.39, -1.5, 1.1, 2.8], "bonds_at_the_saddle": "C–C 2.06 Å", "log10_prefactor": 13.2}, {"step": "2 H* → H2*, with no saddle by assumption", "times": "21/2", "note": "Many starts of H2* fell apart as they relaxed on the learned potential PET-MAD, so the simulation lets it split and rejoin with no saddle, beside any path that has one. DFT didn't test that.", "reaction_energy_eV": {"rev-vdW-DF2": 1.01, "r²SCAN+rVV10": 1.13, "optB88-vdW": 0.99, "RPBE": 0.95}}, {"step": "H2* → H2(g)", "times": "21/2", "rev-vdW-DF2": [0.4, 0.4, 10.5, 11.1, 11.6], "r²SCAN+rVV10": [0.49, 0.49, 9.5, 10.3, 10.9], "optB88-vdW": [0.35, 0.35, 11.0, 11.6, 11.9], "RPBE": [0.21, 0.21, 12.6, 12.8, 13.0], "log10_prefactor": 14.7}, {"step": "Mo* → Mo(s)", "reaction_energy_eV": {"rev-vdW-DF2": -1.12, "r²SCAN+rVV10": -1.18, "optB88-vdW": -1.03, "RPBE": -0.99}}]}, {"dose": "O2", "sum": "9 O2(g) + 9/2 C2* → 9 CO2(g)", "steps": [{"step": "O2(g) → O2*", "times": "9", "rev-vdW-DF2": [-1.65, 0.0, 5.2, 5.1, 5.1], "r²SCAN+rVV10": [-1.42, 0.0, 5.2, 5.1, 5.1], "optB88-vdW": [-1.7, 0.0, 5.2, 5.1, 5.1], "RPBE": [-1.24, 0.0, 5.2, 5.1, 5.1]}, {"step": "O2* → 2 O*, with no saddle by assumption", "times": "9", "note": "Many starts of O2* fell apart as they relaxed on the learned potential PET-MAD, so the simulation lets it split and rejoin with no saddle, beside any path that has one. DFT didn't test that.", "reaction_energy_eV": {"rev-vdW-DF2": -6.85, "r²SCAN+rVV10": -7.38, "optB88-vdW": -6.89, "RPBE": -6.29}}, {"step": "C2* + O* → CCO*", "times": "9/2", "rev-vdW-DF2": [2.17, 2.7, -15.2, -10.2, -6.7], "r²SCAN+rVV10": [2.36, 2.87, -17.0, -11.7, -8.0], "optB88-vdW": [2.22, 2.74, -15.7, -10.6, -7.0], "RPBE": [1.98, 2.7, -15.2, -10.2, -6.7], "bonds_at_the_saddle": "C–O 1.58 Å", "log10_prefactor": 13.5}, {"step": "CCO* → CO* + C*", "times": "9/2", "values": "as above"}, {"step": "C* + O* → CO*", "times": "9/2", "rev-vdW-DF2": [1.73, 2.56, -13.8, -9.0, -5.7], "r²SCAN+rVV10": [1.88, 2.79, -16.1, -11.0, -7.4], "optB88-vdW": [1.71, 2.54, -13.5, -8.8, -5.5], "RPBE": [1.4, 2.42, -12.3, -7.8, -4.7], "bonds_at_the_saddle": "C–O 1.88 Å", "log10_prefactor": 13.5}, {"step": "CO* + O* → CO2*", "times": "9", "rev-vdW-DF2": [1.47, 1.74, -5.9, -2.7, -0.4], "r²SCAN+rVV10": [1.56, 1.86, -7.2, -3.8, -1.3], "optB88-vdW": [1.51, 1.76, -6.1, -2.8, -0.5], "RPBE": [1.58, 1.77, -6.2, -2.9, -0.6], "bonds_at_the_saddle": "C–O 1.66 Å", "log10_prefactor": 12.6}, {"step": "CO2* → CO2(g)", "times": "9", "rev-vdW-DF2": [1.55, 1.55, 0.1, 3.0, 5.0], "r²SCAN+rVV10": [1.77, 1.77, -2.2, 1.0, 3.3], "optB88-vdW": [1.54, 1.54, 0.2, 3.1, 5.1], "RPBE": [0.58, 0.58, 10.5, 11.6, 12.3], "log10_prefactor": 16.7}]}]}, "competing_reactions": {"fastest_steps_of_each_reactant_and_ligand": {"Mo(acac)3*": [{"step": "Mo(acac)3* → Mo(CH3C(O)CC(CH3)O)(acac)2* + H*", "values": "as above"}, {"step": "Mo(acac)3* → Mo(acac)2* + acac*", "rev-vdW-DF2": [-1.11, 1.02, 2.2, 4.1, 5.5], "r²SCAN+rVV10": [-1.04, 1.27, -0.5, 1.9, 3.6], "optB88-vdW": [-0.97, 0.94, 3.1, 4.8, 6.1], "RPBE": [-0.5, 1.58, -3.8, -0.8, 1.3], "bonds_at_the_saddle": "Mo–C 3.53 Å", "log10_prefactor": 13.1}, {"step": "Mo(acac)3* + O* → Mo(CH3C(O)CC(CH3)O)(acac)2* + OH*", "rev-vdW-DF2": [0.8, 1.73, -4.7, -1.7, 0.4], "r²SCAN+rVV10": [0.98, 1.79, -5.5, -2.3, -0.1], "optB88-vdW": [0.86, 1.77, -5.2, -2.1, 0.1], "RPBE": [1.15, 1.8, -5.5, -2.4, -0.1], "bonds_at_the_saddle": "C–H 1.63 Å, H–O 1.10 Å", "log10_prefactor": 13.5}, {"step": "Mo(acac)3* → Mo(acac)3(g)", "rev-vdW-DF2": [6.83, 6.83, -50.3, -37.2, -28.1], "r²SCAN+rVV10": [7.29, 7.29, -55.1, -41.2, -31.5], "optB88-vdW": [6.5, 6.5, -46.8, -34.3, -25.7], "RPBE": [1.99, 1.99, 1.3, 5.4, 8.1], "log10_prefactor": 22.8}], "O2*": [{"step": "O2* → 2 O*", "rev-vdW-DF2": [-6.85, 0.08, 11.6, 11.7, 11.8], "r²SCAN+rVV10": [-7.38, 0.05, 11.9, 12.0, 12.1], "optB88-vdW": [-6.89, 0.08, 11.6, 11.8, 11.9], "RPBE": [-6.29, 0.14, 11.0, 11.2, 11.4], "bonds_at_the_saddle": "O–O 1.30 Å", "log10_prefactor": 12.4}, {"step": "O2* → O2(g)", "rev-vdW-DF2": [1.65, 1.65, -1.2, 1.7, 3.7], "r²SCAN+rVV10": [1.42, 1.42, 1.2, 3.7, 5.4], "optB88-vdW": [1.7, 1.7, -1.8, 1.2, 3.3], "RPBE": [1.24, 1.24, 3.1, 5.3, 6.8], "log10_prefactor": 16.2}], "H2*": [{"step": "H2* → 2 H*", "rev-vdW-DF2": [-1.01, 0.07, 12.9, 12.9, 13.0], "r²SCAN+rVV10": [-1.13, 0.05, 13.0, 13.1, 13.1], "optB88-vdW": [-0.99, 0.09, 12.7, 12.8, 12.8], "RPBE": [-0.95, 0.07, 12.9, 12.9, 12.9], "bonds_at_the_saddle": "H–H 1.02 Å", "log10_prefactor": 13.5}, {"step": "H2* → H2(g)", "values": "as above"}], "acac*": [{"step": "acac* → CH3CCHC(CH3)O* + O*", "rev-vdW-DF2": [-1.75, 0.35, 10.2, 10.7, 11.1], "r²SCAN+rVV10": [-1.87, 0.32, 10.5, 11.0, 11.3], "optB88-vdW": [-1.69, 0.42, 9.4, 10.1, 10.6], "RPBE": [-1.67, 0.46, 9.0, 9.7, 10.2], "bonds_at_the_saddle": "C–O 1.85 Å", "log10_prefactor": 13.8}, {"step": "acac* → CH3C(O)CC(CH3)O* + H*", "rev-vdW-DF2": [-0.52, 0.48, 9.3, 10.0, 10.5], "r²SCAN+rVV10": [-0.54, 0.42, 10.0, 10.6, 11.0], "optB88-vdW": [-0.47, 0.6, 8.1, 9.0, 9.6], "RPBE": [-0.58, 0.58, 8.3, 9.2, 9.8], "bonds_at_the_saddle": "C–H 1.56 Å", "log10_prefactor": 14.3}, {"step": "acac* → CH3C(CH)O* + CH3CO*", "rev-vdW-DF2": [-0.4, 0.47, 8.3, 9.2, 9.8], "r²SCAN+rVV10": [-0.48, 0.45, 8.5, 9.3, 9.8], "optB88-vdW": [-0.31, 0.49, 8.1, 9.0, 9.6], "RPBE": [-0.47, 0.41, 8.9, 9.7, 10.2], "bonds_at_the_saddle": "C–C 1.96 Å", "log10_prefactor": 13.3}]}, "the_precursor_alone": {"about": "One dose and purge of the precursor on the clean face at 400 °C, in rev-vdW-DF2's simulation.", "gases_given_off_less_taken_up_per_nm2": {"H2(g)": 7.1, "Mo(acac)3(g)": -0.76, "CH3CCC(CH3)O(g)": 0.29, "CO(g)": 0.007}, "left_on_each_nm2": {"C2*": 4.6, "O*": 4.3, "C*": 0.71}, "doubt": "For its gases to leave at 400 °C, the model's crowding has to weaken their binding: CH3CCC(CH3)O's by at least 2.1 eV. On a real face they may stay, or react in another way.", "one_of_its_routes": "Mo(acac)3(g) → Mo(s) + 21/2 H2(g) + 15/2 C2* + 6 O*", "steps": [{"step": "Mo(acac)3(g) → Mo(acac)3*", "values": "as above"}, {"step": "Mo(acac)3* → Mo(CH3C(O)CC(CH3)O)(acac)2* + H*", "values": "as above"}, {"step": "Mo(CH3C(O)CC(CH3)O)(acac)2* → Mo(acac)2* + CH3C(O)CC(CH3)O*", "values": "as above"}, {"step": "Mo(acac)2* → Mo(CH3C(O)CC(CH3)O)(acac)* + H*", "values": "as above"}, {"step": "Mo(CH3C(O)CC(CH3)O)(acac)* → Mo(acac)* + CH3C(O)CC(CH3)O*", "values": "as above"}, {"step": "Mo(acac)* → Mo(CH3C(O)CC(CH3)O)* + H*", "values": "as above"}, {"step": "Mo(CH3C(O)CC(CH3)O)* → Mo* + CH3C(O)CC(CH3)O*", "values": "as above"}, {"step": "CH3C(O)CC(CH3)O* → CH3CCC(CH3)O* + O*", "times": "3", "rev-vdW-DF2": [-1.7, 0.3, 9.8, 10.3, 10.7], "r²SCAN+rVV10": [-1.89, 0.22, 10.7, 11.1, 11.3], "optB88-vdW": [-1.67, 0.32, 9.7, 10.2, 10.6], "RPBE": [-1.64, 0.47, 8.0, 8.9, 9.4], "bonds_at_the_saddle": "C–O 1.88 Å", "log10_prefactor": 13.0}, {"step": "CH3CCC(CH3)O* → CH3CCCCH3* + O*", "times": "3", "rev-vdW-DF2": [-1.42, 0.23, 10.9, 11.2, 11.5], "r²SCAN+rVV10": [-1.5, 0.27, 10.5, 11.0, 11.3], "optB88-vdW": [-1.4, 0.22, 11.0, 11.3, 11.6], "RPBE": [-1.36, 0.24, 10.8, 11.2, 11.5], "bonds_at_the_saddle": "C–O 1.80 Å", "log10_prefactor": 13.3}, {"step": "CH3CCCCH3* → CH3CCCCH2* + H*", "times": "3", "rev-vdW-DF2": [-0.1, 0.6, 7.8, 8.7, 9.3], "r²SCAN+rVV10": [-0.15, 0.62, 7.5, 8.5, 9.1], "optB88-vdW": [-0.08, 0.67, 7.0, 8.0, 8.8], "RPBE": [-0.01, 0.68, 6.9, 8.0, 8.7], "bonds_at_the_saddle": "C–H 1.60 Å", "log10_prefactor": 13.9}, {"step": "CH3CCCCH2* → CH3CCCCH* + H*", "times": "3", "rev-vdW-DF2": [-0.72, 0.41, 9.8, 10.4, 10.7], "r²SCAN+rVV10": [-0.86, 0.34, 10.6, 11.0, 11.2], "optB88-vdW": [-0.63, 0.53, 8.5, 9.3, 9.8], "RPBE": [-0.56, 0.56, 8.2, 9.0, 9.6], "bonds_at_the_saddle": "C–H 1.46 Å", "log10_prefactor": 13.9}, {"step": "CH3CCCCH* → CH2CCCCH* + H*", "times": "3", "rev-vdW-DF2": [0.05, 0.62, 7.6, 8.5, 9.2], "r²SCAN+rVV10": [0.02, 0.64, 7.3, 8.3, 9.0], "optB88-vdW": [0.07, 0.69, 6.9, 7.9, 8.7], "RPBE": [0.15, 0.73, 6.5, 7.6, 8.4], "bonds_at_the_saddle": "C–H 1.58 Å", "log10_prefactor": 14.0}, {"step": "CH2CCCCH* → CHCCCCH* + H*", "times": "3", "rev-vdW-DF2": [-0.5, 0.52, 8.6, 9.3, 9.8], "r²SCAN+rVV10": [-0.64, 0.45, 9.3, 9.9, 10.3], "optB88-vdW": [-0.39, 0.67, 7.0, 8.0, 8.7], "RPBE": [-0.34, 0.69, 6.8, 7.8, 8.5], "bonds_at_the_saddle": "C–H 1.46 Å", "log10_prefactor": 13.8}, {"step": "CHCCCCH* → CHCCC* + CH*", "times": "3", "rev-vdW-DF2": [-0.7, 0.53, 8.0, 9.0, 9.6], "r²SCAN+rVV10": [-0.81, 0.53, 8.1, 9.0, 9.7], "optB88-vdW": [-0.76, 0.51, 8.2, 9.1, 9.7], "RPBE": [-0.75, 0.52, 8.1, 9.0, 9.7], "bonds_at_the_saddle": "C–C 1.97 Å", "log10_prefactor": 13.6}, {"step": "CHCCC* → CHC* + C2*", "times": "3", "rev-vdW-DF2": [-0.93, 0.56, 7.3, 8.3, 9.0], "r²SCAN+rVV10": [-1.02, 0.61, 6.8, 7.9, 8.7], "optB88-vdW": [-0.99, 0.56, 7.4, 8.4, 9.1], "RPBE": [-0.98, 0.57, 7.2, 8.2, 9.0], "bonds_at_the_saddle": "C–C 1.91 Å", "log10_prefactor": 13.3}, {"step": "CHC* → C2* + H*", "times": "3", "rev-vdW-DF2": [-0.15, 1.0, 3.8, 5.5, 6.6], "r²SCAN+rVV10": [-0.21, 1.02, 3.6, 5.3, 6.5], "optB88-vdW": [-0.14, 1.05, 3.3, 5.1, 6.3], "RPBE": [-0.1, 1.05, 3.3, 5.0, 6.3], "bonds_at_the_saddle": "C–H 1.39 Å", "log10_prefactor": 14.3}, {"step": "CH* → C* + H*", "times": "3", "values": "as above"}, {"step": "2 C* → C2*", "times": "3/2", "values": "as above"}, {"step": "2 H* → H2*, with no saddle by assumption", "times": "21/2", "values": "as above"}, {"step": "H2* → H2(g)", "times": "21/2", "values": "as above"}, {"step": "Mo* → Mo(s)", "values": "as above"}]}, "by_thermodynamics": {"about": "Each reactant's most favourable overall reaction by itself or with the film, whatever its rate, among the calculated solids and this network's gases, by rev-vdW-DF2's free energy at 300 °C.", "Mo(acac)3": {"reaction": "32 Mo(s) + Mo(acac)3(g) → 15 Mo2C(s) + 3 MoO2(s) + 21/2 H2(g)", "electronic energy, and free energy at 200, 300 and 400 °C with each gas at 1 bar, in eV": {"rev-vdW-DF2": [-12.75, -20.01, -20.94, -21.92], "r²SCAN+rVV10": [-10.94, -18.2, -19.13, -20.11], "optB88-vdW": [-12.51, -19.76, -20.69, -21.67], "RPBE": [-6.41, -13.66, -14.59, -15.57]}, "agreement": "The functionals agree on the sign at 300 °C, where they differ by up to 6.35 eV, or 34% of its mean size."}, "O2": {"reaction": "Mo(s) + O2(g) → MoO2(s)", "electronic energy, and free energy at 200, 300 and 400 °C with each gas at 1 bar, in eV": {"rev-vdW-DF2": [-6.27, -5.32, -5.13, -4.94], "r²SCAN+rVV10": [-6.48, -5.53, -5.34, -5.15], "optB88-vdW": [-6.56, -5.61, -5.42, -5.23], "RPBE": [-5.19, -4.23, -4.04, -3.86]}, "agreement": "The functionals agree on the sign at 300 °C, where they differ by up to 1.38 eV, or 28% of its mean size."}, "H2": "none"}, "decomposition_in_the_gas": {"method": "Single points in Gaussian bases in our DFT code, on PBE0-D3(BJ) structures, for the single steps that a search with the learned potential OrbMol-v2 found likeliest. Saddles have transition-state theory's rates, and bonds that break without one a ceiling, from rejoining at every collision. The rates are for 10 Pa of the vapour in 100 Pa of N2, and are forward ones alone, so less is lost where the products rejoin. Surfaces, chains and routes of several steps aren't counted, and can be far faster. Against 5 measured rates of silanes' and aluminium alkyls' eliminations at high pressure, the rates were off by a mean factor of 18.1 in ωB97M-V, 19.8 in PBE0-D3(BJ) and 86.0 in r²SCAN-D4. As free-energy barriers, in ωB97M-V, 8 differences between them of over 0.2 eV (0.68 on average) were 29% off, and 100% had the right sign. So ωB97M-V missed our pass mark (tenfold, with differences under 50% off and 85% right in sign). No transition metal's rate was checked, nor the slowing at low pressure. These rates aren't in the simulation.", "Mo(acac)3": {"fastest_at_400_°C": "Mo(acac)3 → Mo(acac)2(CH3) + CH3C(O)CHCO", "log10 of a ceiling on the calculated channels' forward rate per second at 200, 300 and 400 °C": {"ωB97M-V": [-15.9, -10.6, -6.9], "PBE0-D3(BJ)": [-15.1, -9.9, -6.3], "r²SCAN-D4": [-12.6, -7.8, -4.5], "ωB97M(2)": [-15.6, -10.4, -6.7]}}, "O2": {"fastest_at_400_°C": "O2 → 2 O", "log10 of a ceiling on the calculated channels' forward rate per second at 200, 300 and 400 °C": {"ωB97M-V": [-48.3, -38.7, -32.0], "PBE0-D3(BJ)": [-49.1, -39.4, -32.5], "r²SCAN-D4": [-51.4, -41.2, -34.1], "ωB97M(2)": [-47.9, -38.4, -31.7], "CCSD(T)": [-45.8, -36.6, -30.2]}}, "H2": {"fastest_at_400_°C": "H2 → 2 H", "log10 of a ceiling on the calculated channels' forward rate per second at 200, 300 and 400 °C": {"ωB97M-V": [-39.8, -31.6, -25.8], "PBE0-D3(BJ)": [-38.0, -30.1, -24.5], "r²SCAN-D4": [-39.4, -31.3, -25.6], "ωB97M(2)": [-39.8, -31.6, -25.8], "CCSD(T)": [-40.2, -31.9, -26.1]}}}}, "simulated_growth": {"about": "Simulated every 25 °C. Growth is the metal's atoms a nm² in the last cycle, and counts from 0.15. It's unlimited, as in chemical vapour deposition, if it's over 30 or if a dose of the precursor by itself still deposits over a quarter as much after 200 to 1,900 s of it, on the shared steps, which lack any traps or routes that this cycle's add. That deposit may then still be changing, by tenfold or more. What one reactant deposits otherwise is named at about that share, and etching is a net loss of the metal. Such rates assume an endless supply of gas. Self-limited growth needn't be saturated, since the cycle may clear the residues that stop a reactant by itself. A window is where growth is self-limited, the metal's share of the deposit is within 9 at.% of the film's, the precursor doesn't go on depositing with its residues, and no foreign solid is named. One is named only if it's favoured at the end of every dose (in unlimited growth, of the precursor's), among the elements and the incomplete set of compounds, nearly all binary, that were calculated. The face also has to hold over one atom a nm² of each of its foreign elements, even if only in whole ligands, so a solid may be favoured within a window too. Of several, the one that gains most for each of its atoms is named, though another may be more stable. All four functionals put every checked deposition from a halide, a carbonyl or RuO4 too far uphill, by about half of its enthalpy's mean size, so a lack of growth, or etching, may be false even where they agree.", "doubt": "As the precursor lands, a ligand already lets go of much of its hold on the metal, so its binding includes that, and its first barriers aren't those of the whole molecule. Whether a search finds such a form is partly chance, and can make similar precursors' binding differ by over 2 eV. The precursor's carbon has no sink in the model's main runs, so any that stays shuts the face, and limits the growth by assumption. A lack of deposition by the precursor alone, or a window's upper end, is therefore no sign that it's stable. In the other limit, if its carbon can also become graphite with no barrier, which may be too easy, the precursor alone first goes on depositing at 625 °C in rev-vdW-DF2. Only bare C atoms and chains become graphite, so any other fragments can jam the face, and delay that by over 100 K. Near or below the simulated amounts of O*, DFT's layers rebuild the face or react, so their saturation is unsure, and a real face may go on reacting.", "rev-vdW-DF2": {"outcomes": {"50 to 325 °C": "no growth of Mo, with solid MoO2 favoured", "350 to 400 °C": "self-limited growth, with solid MoO2 favoured", "425 to 650 °C": "self-limited growth"}, "°C": [100, 150, 200, 250, 300, 350, 400], "Mo in a cycle": [0, 0, 0, 0, 0, 0.3, 1.4], "Mo from the precursor alone, with no sink for its carbon": [0, 0, 0, 0.0084, 0, 0, 0], "Mo from the precursor alone, if its residues can form solids, and its carbon graphite, with no barrier": [0, 0, 0, 0.017, 0, 0, 0], "earlier_cycles_that_did_grow_where_the_last_doesn't,_if_ten_or_more": {"325 °C": 11}, "C left in broken ligands by its first dose": [4.2, 7.9, 8.8, 10, 10], "at_325_°C_where_the_cycles_give_no_growth": {"left_on_each_nm2": {"O*": 14, "MoO(acac)*": 2.0}, "most_limiting_step": "2 OH* → H2O* + O*, in the dose and purge of H2. Its barrier on the bare face is 0.55 eV. Made ten times faster both ways, it raises the growth a few cycles later from 0.00091 to 0.037, the most of 26 tried that pile up no residue. Over the last 20 of 200 more cycles the mean growth is 0.036 with that haste, and 0.00091 without."}}, "r²SCAN+rVV10": {"outcomes": {"50 to 375 °C": "no growth of Mo, with solid MoO2 favoured", "400 to 425 °C": "self-limited growth, with solid MoO2 favoured", "450 to 650 °C": "self-limited growth"}, "°C": [100, 150, 200, 250, 300, 350, 400], "Mo in a cycle": [0, 0, 0, 0, 0, 0, 0.34], "Mo from the precursor alone, with no sink for its carbon": [0, 0, 0, 0, 0, 0, 0], "Mo from the precursor alone, if its residues can form solids, and its carbon graphite, with no barrier": [0, 0, 0, 0, 0.026, 0, 0], "earlier_cycles_that_did_grow_where_the_last_doesn't,_if_ten_or_more": {"375 °C": 10}, "C left in broken ligands by its first dose": [0.059, 3.5, 7.6, 8.1, 9.6, 10], "at_375_°C_where_the_cycles_give_no_growth": {"left_on_each_nm2": {"O*": 14, "MoO(acac)*": 1.9}, "most_limiting_step": "Mo(acac)* → Mo(CH3C(O)CC(CH3)O)* + H*, in the dose and purge of Mo(acac)3. Its barrier on the bare face is 0.60 eV. Made ten times faster both ways, it raises the growth a few cycles later from 0.047 to 0.3, the most of 34 tried that pile up no residue. Over the last 20 of 200 more cycles the mean growth is 0.38 with that haste, and 0.047 without."}}, "optB88-vdW": {"outcomes": {"50 to 350 °C": "no growth of Mo, with solid MoO2 favoured", "375 to 425 °C": "self-limited growth, with solid MoO2 favoured", "450 to 650 °C": "self-limited growth"}, "°C": [100, 150, 200, 250, 300, 350, 400], "Mo in a cycle": [0, 0, 0, 0, 0, 1.2], "Mo from the precursor alone, with no sink for its carbon": [0, 0, 0, 0.0089, 0, 0, 0], "Mo from the precursor alone, if its residues can form solids, and its carbon graphite, with no barrier": [0, 0, 0, 0.023, 0, 0, 0], "C left in broken ligands by its first dose": [4.0, 7.2, 7.9, 9.2, 10, 10], "at_350_°C_where_the_cycles_give_no_growth": {"left_on_each_nm2": {"O*": 14, "MoO(acac)*": 2.0}, "most_limiting_step": "C* + O* → CO*, in the dose and purge of O2. Its barrier on the bare face is 2.54 eV. Made ten times faster both ways, it raises the growth a few cycles later from 0.027 to 0.34, the most of 34 tried that pile up no residue. Over the last 20 of 200 more cycles the mean growth is 0.36 with that haste, and 0.00086 without."}}, "RPBE": {"outcomes": {"50 to 300 °C": "no growth of Mo, with solid Mo4O11 favoured", "350 to 650 °C": "self-limited growth"}, "°C": [100, 150, 200, 250, 300, 350, 400], "Mo in a cycle": [0, 0, 0, 0, 0, 0.8], "Mo from the precursor alone, with no sink for its carbon": [0, 0, 0, 0, 0, 0, 0], "Mo from the precursor alone, if its residues can form solids, and its carbon graphite, with no barrier": [0, 0, 0, 0, 0, 0, 0], "earlier_cycles_that_did_grow_where_the_last_doesn't,_if_ten_or_more": {"300 °C": 12}, "C left in broken ligands by its first dose": [5.3, 5.5], "at_300_°C_where_the_cycles_give_no_growth": {"left_on_each_nm2": {"O*": 14, "MoO(acac)*": 2.0}, "most_limiting_step": "2 OH* → H2O* + O*, in the dose and purge of H2. Its barrier on the bare face is 0.52 eV. Made ten times faster both ways, it raises the growth a few cycles later from 0.00033 to 0.021, the most of 29 tried that pile up no residue. Over the last 20 of 200 more cycles the mean growth is 0.047 with that haste, and 0.00033 without."}}, "rev-vdW-DF2, if every adsorbate crowds every other": {"50 to 75 °C": "no growth of Mo, with solid MoO2 favoured", "100 to 225 °C": "no growth of Mo, with solid C favoured", "250 to 650 °C": "no growth of Mo, with solid MoO2 favoured"}}, "one_simulated_cycle": {"about": "Cycle 20 of rev-vdW-DF2's simulation at 375 °C, on each nm². Only the largest amounts are given.", "doses": [{"dose": "Mo(acac)3", "gases_given_off_less_taken_up": {"H2(g)": 10, "CO(g)": 5.9, "Mo(acac)3(g)": -1.0, "CO2(g)": 0.012}, "left_after_its_purge": {"O*": 14, "C2*": 3.9, "C*": 1.4, "MoO(acac)*": 0.49}}, {"dose": "O2", "gases_given_off_less_taken_up": {"O2(g)": -9.8, "CO2(g)": 9.2, "H2(g)": 0.0052}, "left_after_its_purge": {"O*": 16, "MoO(acac)*": 0.49}}, {"dose": "H2", "gases_given_off_less_taken_up": {"H2O(g)": 1.2, "H2(g)": -1.0, "CO2(g)": 0.079, "CO(g)": 0.013}, "left_after_its_purge": {"O*": 14, "MoO(acac)*": 0.43, "C*": 0.17}}]}, "simulated_window_up_to_400_°C": {"rev-vdW-DF2": "none", "r²SCAN+rVV10": "none", "optB88-vdW": "none", "RPBE": "350 to 400 °C", "agreement": "The functionals disagree on whether there is one.", "rev-vdW-DF2, if every adsorbate crowds every other": "none", "what the precursor's own deposition leaves of each window if its carbon can also become graphite with no barrier": {"RPBE": "350 to 400 °C"}, "self-limited growth, without the window's other conditions": {"rev-vdW-DF2": "350 to 400 °C", "r²SCAN+rVV10": "400 °C", "optB88-vdW": "375 to 400 °C", "RPBE": "325 to 400 °C"}}}